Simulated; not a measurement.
{"formula": "C32H32Br2N4Pd", "space_group": "P-1", "property": "refractive index and optical absorption", "method": {"name": "r²SCAN+rVV10 by independent particles, moved to HSE06's gap, without excitons, local fields, phonons or spin–orbit coupling", "program": "dft", "known_error": "In our tests on three crystals of molecules or rare-gas atoms the refractive index was 6 to 9% too high, partly because their relaxed cells are denser than the measured ones."}, "notes": ["The onsets rest on HSE06's gap, which is too narrow in such crystals, and leave out excitons, which lower a real edge and so take back much of that error, or reverse it. In our two tests, that gap lay 0.3 and 0.4 eV above the measured edge of absorption.", "Coordinates of k are in the reciprocal axes of the conventional cell.", "The remaining notes are on the crystal's structure and ground state.", "In a crystal of molecules, the gap in r²SCAN+rVV10 was typically 35 to 45% narrower than by G₀W₀ in our tests."], "caution": "The crystal's structure or ground state is in some doubt; see the notes after the results.", "structure": {"cell": {"a": 7.515, "b": 8.935, "c": 11.198, "alpha": 94.86, "beta": 98.6, "gamma": 96.75}, "sites": [["N", "2i", 0.0893, 0.141, 0.7512], ["N", "2i", 0.0937, 0.2057, 0.9576], ["H", "2i", 0.0227, 0.0388, 0.7627], ["H", "2i", 0.0363, 0.3658, 0.0902], ["H", "2i", 0.126, 0.6299, 0.5824], ["H", "2i", 0.0915, 0.2647, 0.2988], ["H", "2i", 0.1129, 0.5739, 0.2892], ["H", "2i", 0.2282, 0.7588, 0.2987], ["H", "2i", 0.2542, 0.3066, 0.1208], ["H", "2i", 0.2824, 0.4368, 0.6814], ["H", "2i", 0.2843, 0.6391, 0.4142], ["H", "2i", 0.3153, 0.6524, 0.1117], ["H", "2i", 0.3029, 0.1, 0.3904], ["H", "2i", 0.29, -0.049, 0.6857], ["H", "2i", 0.3864, 0.944, 0.551], ["H", "2i", 0.4239, 0.7014, 0.7511], ["H", "2i", 0.4364, 0.8075, 0.9621], ["H", "2i", 0.4675, 0.0898, 0.6702], ["Pd", "1a", 0, 0, 0], ["C", "2i", 0.0306, 0.6999, 0.5411], ["C", "2i", 0.0359, 0.7325, 0.422], ["C", "2i", 0.0896, 0.1773, 0.6297], ["C", "2i", 0.0915, 0.241, 0.3923], ["C", "2i", 0.1281, 0.2408, 0.8509], ["C", "2i", 0.1523, 0.3355, 0.0488], ["C", "2i", 0.1732, 0.6733, 0.3525], ["C", "2i", 0.2166, 0.3971, 0.8589], ["C", "2i", 0.2127, 0.1158, 0.5638], ["C", "2i", 0.2291, 0.4567, 0.98], ["C", "2i", 0.2112, 0.1487, 0.4441], ["C", "2i", 0.2875, 0.4832, 0.7746], ["C", "2i", 0.3069, 0.6043, 0.0185], ["C", "2i", 0.3454, 0.0195, 0.6205], ["C", "2i", 0.3665, 0.6312, 0.814], ["C", "2i", 0.3748, 0.6916, 0.9341], ["Br", "2i", 0.2867, 0.0008, 0.1369]], "relaxed_in": "r²SCAN+rVV10", "starting_structure": "a measured one from the Crystallography Open Database"}, "values": {"refractive_index_at_long_wavelengths": 1.77, "electronic_permittivity": 3.14, "refractive_index_at_589_nm": 1.82, "refractive_index_at_589_nm_by_polarisation": {"at 10° from a": 1.73, "at 24° from b": 1.79, "at 16° from c": 1.93}, "birefringence_at_long_wavelengths": 0.173, "birefringence_at_589_nm": 0.193, "abbe_number": 22, "onset_of_direct_absorption_at_1_per_μm_eV": 4.23, "onset_above_band_gap_eV": 0.53, "onset_of_direct_absorption_at_10_per_μm_eV": 4.28, "direct_absorption_at_589_nm_per_μm": 0, "efficiency_of_an_ideal_solar_cell_0.5_μm_thick_by_direct_absorption_percent": 0.0}, "ground_state": {"method": "r²SCAN+rVV10", "program": "dft", "energy_above_hull_meV_per_atom": 159, "magnetic_order": "none"}, "notes_on_the_results": {"notes": ["Every transition is moved up by 1.21 eV, which makes the least direct gap 3.74 eV, as in HSE06. The band gap in HSE06 is 3.69 eV, and without phonons nothing is absorbed between the two.", "The transition across r²SCAN+rVV10's least direct gap, at the zone-boundary point k = (0, 0.5, −0.5), is forbidden or nearly so: its Kane energy 2|p|²/m is under 0.01 eV. The first transition at that point whose mean Kane energy is 1 eV or more lies 1.85 eV higher.", "Direct absorption that is under 1 per μm, but can still matter in a thick piece, begins at the least direct gap of 3.74 eV.", "Some polarisation reaches 1 per μm at 4.22 eV, and at 4.90 eV all of them do, a spread of 0.68 eV. The first polarisation lies at 24° from a and the last at 42° from a, 65° apart.", "Up to 11 eV, the mean ε₂, smoothed by 0.1 eV, has 5 peaks, of which the lowest in energy and the most prominent are 1.7 at 4.4 eV, 1.7 at 5.1 eV, 5.3 at 5.8 eV and 4.7 at 6.6 eV.", "The remaining notes are on the crystal's structure and ground state.", "The crystal's relaxation moved far from the starting structure."]}, "run_times": {"this_property": ["HSE06 single point with band energies (71 atoms, 12 k-points, bands at 7 k-points): 54 s on 32 vCPUs (Intel Xeon).", "r²SCAN+rVV10 single point with independent-particle optics (71 atoms, 24 k-points, 12-point k-mesh for the optics, 286 bands, k·p interpolation between the k-points): 72 s on 16 vCPUs (Intel Xeon).", "r²SCAN+rVV10 single point with independent-particle optics (71 atoms, 24 k-points, 1 k-point for the optics, 105 empty bands): 54 s on 16 vCPUs (Intel Xeon).", "Together these used 62 vCPU-minutes."]}}